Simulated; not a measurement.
{"formula": "Zr4GeC2", "space_group": "Cmcm", "property": "relaxed structure and formation energy", "method": {"name": "r²SCAN", "program": "dft", "known_error": "On alloys and other crystals with few anions or none in our tests, it missed measured formation enthalpies by 0.05 eV per atom and volumes by 1.5% on average. Its competing phases and elements may have used any of our builds. Put on one zero, their energies agreed within 0.13 meV per atom in nine of ten, but about one magnetic run in fifty ended in another state."}, "notes": ["A learned potential took the relaxation's first steps, and DFT finished it. No distortion of lower symmetry was looked for, except any that an order of spins or orbitals brings, so the crystal may be unstable against one.", "The hull is built from a list of measured and predicted phases of these elements, in the same method. Most of those were relaxed by a learned potential and then loosely by DFT, which in a few left the potential's cell as it was.", "In our tests the cohesive energies of 22 transition metals missed by 0.4 eV per atom on average, and a compound carries its elements' errors in proportion.", "The states at the Fermi level are averaged over about 0.1 eV.", "A label such as Zr1 counts that element's sites, in the structure's order.", "The formation energy is relative to ω-Zr (lower in r²SCAN than its usual form), diamond Ge and graphite.", "Our list of phases has no other structure of this formula, so none was compared."], "values": {"formation_energy_eV_per_atom": -0.908, "energy_above_hull_meV_per_atom": 40, "cohesive_energy_eV_per_atom": 6.89, "band_gap_eV": 0.0, "states_at_fermi_level_per_eV_per_atom": 0.43, "unenhanced_sommerfeld_coefficient_mJ_per_K2_per_mol_of_atoms": 1.02, "density_g_per_cm3": 6.69, "volume_Å3_per_atom": 16.37, "magnetic_order": "none", "dimensions_of_bonding": 3, "is_polar": false, "nearest_neighbours_Å": {"Zr–C": 2.29, "Zr–Ge": 2.68}, "neighbours": {"Zr1": "4 C at 2.42 Å, 2 Ge at 3.18 Å and 12 Zr at 3.23 to 3.51 Å", "Zr2": "2 C at 2.33 Å (145° apart), 2 Ge at 2.68 Å and 10 Zr (4 at 3.22, 2 at 3.46 and 4 at 3.51 Å)", "Zr3": "3 C (1 at 2.29 and 2 at 2.31 Å), 2 Ge at 2.80 Å and 10 Zr at 3.08 to 3.46 Å", "Ge": "8 Zr (2 at 2.68, 4 at 2.80 and 2 at 3.18 Å)", "C": "6 Zr at 2.29 to 2.42 Å [CZr₆ octahedron, angles 84 to 97°]"}, "shortest_distances_of_other_pairs_Å": {"Ge–Ge": 3.46}, "lowest_mixture_of_other_formulas": [{"formula": "Zr6C5", "space_group": "C2/m", "share_of_atoms": 0.471, "formation_energy_eV_per_atom": -0.975, "structure_is_from": "Alexandria"}, {"formula": "Zr3GeC", "space_group": "Cmcm", "share_of_atoms": 0.286, "formation_energy_eV_per_atom": -0.907, "structure_is_from": "Alexandria"}, {"formula": "Zr10Ge6C", "space_group": "P-31m", "share_of_atoms": 0.243, "formation_energy_eV_per_atom": -0.944, "structure_is_by_analogy": true}], "energy_above_that_mixture_meV_per_atom": 40}, "structure": {"cell": {"a": 3.461, "b": 11.269, "c": 11.752}, "sites": [["Zr", "4a", 0, 0, 0], ["Zr", "4c", 0, 0.4264, 0.25], ["Zr", "8f", 0, 0.2636, 0.6079], ["Ge", "4c", 0, 0.1084, 0.25], ["C", "8f", 0, 0.3638, 0.0612]], "relaxed_in": "r²SCAN", "before_relaxation": {"source": "a calculated one from the Alexandria database", "space_group": "Cmcm", "cell": {"a": 3.455, "b": 11.339, "c": 11.812}, "sites": [["Zr", "4a", 0, 0, 0], ["Zr", "4c", 0, 0.4252, 0.25], ["Zr", "8f", 0, 0.2634, 0.6075], ["Ge", "4c", 0, 0.1085, 0.25], ["C", "8f", 0, 0.364, 0.0613]]}}, "notes_on_the_results": {"notes": ["Through its 4 C, Zr1 shares edges with 4 Zr, and corners with 12 Zr (Zr–C–Zr 93 to 176°). Through its 2 C, Zr2 shares corners with 10 Zr (Zr–C–Zr 88 to 168°). Through its 3 C, Zr3 shares edges with 3 Zr, and corners with 9 Zr (Zr–C–Zr 88 to 176°). That count leaves out Ge.", "No lower state came from starting with parallel spins."]}, "run_times": {"relaxation_and_ground_state": ["The learned potential PET-MAD, first guess at the structure, which DFT may not use (14 atoms): 11 s on 4 vCPUs (AMD EPYC).", "r²SCAN single point, 2 runs (14 atoms): 13 s (180 k-points, light settings) and 18 s (48 k-points, spin-polarised) on 4 vCPUs (AMD EPYC).", "r²SCAN single point, 3 runs (14 atoms): from 8 s (450 k-points) to 11 s (180 k-points, spin-polarised, light settings) on 16 vCPUs (AMD EPYC), summing to 28 s.", "r²SCAN relaxation (14 atoms, 192 k-points, 6 steps): 17 s on 16 vCPUs (AMD EPYC).", "r²SCAN single point with band energies (14 atoms, 192 k-points, bands at 198 k-points): 19 s on 16 vCPUs (AMD EPYC).", "Together these used 20 vCPU-minutes."]}}